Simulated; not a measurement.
{"formula": "CePaO4", "space_group": "R-3m", "property": "refractive index and optical absorption", "method": {"name": "r²SCAN by independent particles, moved to HSE06's gap, without excitons, local fields, phonons or spin–orbit coupling", "program": "dft", "known_error": "We have no test on magnets, and in our tests on 54 other crystals with direct gaps over 1.2 eV, it missed the refractive index measured below the gap by 3% on average."}, "notes": ["Spin–orbit coupling, which is left out, splits a partly filled f shell, and may change the gap and this spectrum markedly.", "The onsets share the error of HSE06's gap. We have no test on such magnets, and in our tests on 44 magnetic insulators of 3d metals HSE06 missed the measured gap by 0.7 eV on average.", "The remaining notes are on the crystal's structure and ground state.", "Few compounds of Pa have been made, so a missing competing phase is likelier than usual.", "r²SCAN leaves the 4f electron of trivalent Ce at the Fermi level, which can make an insulator a metal. A partly filled 4f shell has several states in r²SCAN, and a calculation can end in one that is up to 0.1 eV per atom above the lowest.", "The ground state's two gaps alone don't show whether spin–orbit coupling has inverted the bands.", "Beside the open 4f shell of trivalent Ce, Eu or Yb, the gap in r²SCAN usually opens at the 4f levels, and was 4 to 8 times too narrow in our tests on five oxides.", "r²SCAN can choose the wrong magnetic order, or give one to a crystal that really has none."], "caution": "Some of these results are doubtful; see the notes after them.", "structure": {"cell": {"a": 3.902, "c": 18.916}, "sites": [["Ce", "3a", 0, 0, 0], ["Pa", "3b", 0, 0, 0.5], ["O", "6c", 0, 0, 0.1329], ["O", "6c", 0, 0, 0.3842]], "relaxed_in": "r²SCAN", "starting_structure": "a calculated one from the Alexandria database"}, "values": {"refractive_index_at_long_wavelengths": 2.29, "electronic_permittivity": 5.25, "refractive_index_at_589_nm": 2.94, "refractive_index_at_589_nm_by_polarisation": {"across c": 2.91, "along c": 3.0}, "birefringence_at_long_wavelengths": 0.129, "birefringence_at_589_nm": 0.09, "abbe_number": null, "onset_of_direct_absorption_at_1_per_μm_eV": 2.2, "onset_above_band_gap_eV": 0.01, "onset_of_direct_absorption_at_10_per_μm_eV": 2.2, "direct_absorption_at_589_nm_per_μm": 0, "efficiency_of_an_ideal_solar_cell_0.5_μm_thick_by_direct_absorption_percent": 18.3}, "ground_state": {"method": "r²SCAN", "program": "dft", "energy_above_hull_meV_per_atom": 0, "magnetic_order": "antiferromagnetic", "kind_of_order_is_decided_in_this_method": false}, "notes_on_the_results": {"notes": ["Every transition is moved up by 2.01 eV, which makes the least direct gap 2.20 eV, as in HSE06. That is also its band gap, to within 0.02 eV.", "The transition across r²SCAN's least direct gap is forbidden or nearly so: its Kane energy 2|p|²/m is under 0.01 eV. No transition at that point up to 3.0 eV higher has a mean Kane energy of 1 eV. But absorption is strong just above that gap, so the transition across the least direct gap doesn't describe the edge.", "Up to 9 eV, the mean ε₂, smoothed by 0.1 eV, has 5 peaks, of which the lowest in energy and the most prominent are 4.8 at 2.3 eV, 3.1 at 2.8 eV, 0.51 at 3.8 eV and 6.3 at 6.5 eV.", "The mean index doesn't rise from 656 nm to 486, where it is 2.57 and 2.11, so it has no Abbe number.", "Sunlight (AM1.5G) offers 10.9 mA/cm² above the band gap of 2.19 eV, of which a film 500 nm thick on a mirror, with no reflection at its front, absorbs 10.6. With only the radiative loss of a perfect absorber with that gap, a film's efficiency would be 18.3%. That is as uncertain as the absorption near the edge.", "The shift exceeds the gap that it corrects, so the strength of the absorption near the edge is uncertain. Where that absorption is strong, the index is uncertain too, even at long wavelengths. In a magnet one shift for all transitions is crude, and those within an ion's own shell, which colour many such crystals, are missing. With Pa, spin–orbit coupling could lower the edge by anything from almost nothing to about 1.2 eV, and no value from this spectrum is corrected for that. If p, d or f levels of Pa form a band edge, spin–orbit coupling mixes them, which can brighten a weak or forbidden transition, though not one that parity forbids. r²SCAN misplaces the f levels of Ce and Pa, so the transitions from or to them are unreliable.", "The remaining notes are on the crystal's structure and ground state.", "The magnetic order is undecided, since the lowest states are too close to rank with confidence."]}, "run_times": {"this_property": ["HSE06 single point with band energies (12 atoms, 49 k-points, bands at 4 k-points, spin-polarised): 2.2 min on 16 vCPUs (AMD EPYC).", "r²SCAN single point with independent-particle optics, stopped by an error (12 atoms, 256 k-points, 85 empty bands, spin-polarised): 18 s on 16 vCPUs (Intel Xeon).", "r²SCAN single point with independent-particle optics, 2 runs (12 atoms, 256 k-points, spin-polarised): 45 s (1 k-point for the optics, 63 empty bands) and 43 min (85 empty bands, k·p interpolation between the k-points) on 4 vCPUs (Intel Xeon).", "Together these used 3.6 vCPU-hours."]}}